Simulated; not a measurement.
{"material": "amorphous SiO₂/largely crystalline HfO₂ with an oxide layer of 75% Ta and 25% Sc", "family": "dipole layers between amorphous silica and largely crystalline hafnia", "design": {"dopant": "Sc", "codopant": "Ta", "share": 75}, "added_cations_1e14_per_cm2": {"Sc": 1.81, "Ta": 5.44}, "method": "Learned potentials made this structure. NEP89 quenched the two films, and PET-MAD relaxed them, and then, with every mass set to 25 u, melted the middle of the stack at 5000 K, held it at 3200 K for 4.5 ps, cooled it to 1400 K in 9 ps and then to 100 K, and relaxed it. r²SCAN at 500 eV (PAW, Γ point, dipole correction) then relaxed it for up to 12 steps, towards 0.12 eV/Å. Atoms tagged 0 stayed where the potentials put them, and those tagged 2 moved as one body. The undoped stacks' and crystalline oxides' values were calculated beforehand in the DFT code, with the same PAW files. A threshold shift is the vacuum step of a blank, which is the same stack with a layer of HfO₂, less this stack's.", "check_against_measurements": "This method missed its check: for six elements, differences between mean shifts were 0.32 V off, where 0.25 was allowed and predicting no change gives 0.44. That supports a large change's direction, and not its size. The other quantities are unchecked. Measured with Sc alone, in other stacks: −0.05 V for a whole film of its oxide, with fixed charge taken out (Adachi et al., ECS Transactions 11(4), 157, 2007).", "limits": "There is no silicon channel, gate metal or fixed charge, and the layer was put at the interface by hand. The potentials have no explicit long-range electrostatics. PET-MAD's energies favour large dipoles more than r²SCAN's do, so it probably exaggerates differences between layers. The slab's free faces can set its gap. The melt's height is fixed by an assumed volume for each oxide, which the added thickness mostly repeats.", "note": "This is one small glass. Its step scatters from glass to glass by 0.6 to 1.2 V, depending on the layer, so only the mean of many is a prediction. A state's shares are as the DFT code divides it among the atoms, and another division would give other shares.", "zero_of_the_shifts": "The blank only adds HfO₂ to HfO₂, which should shift nothing, yet its vacuum step lies 0.26 ± 0.05 V from that of the stack with no layer, for an unknown cause. So the zero of these shifts is unsure by about that much, and those from the blank were mostly more negative than the measured ones. This layer's mean shift is negative from the blank and positive from the stack with no layer, so the calculation doesn't show which way it moves a threshold.", "threshold_shift_of_all_cells_V": {"mean": -0.075, "standard_error": 0.071, "cells": 124, "mean_from_the_stack_with_no_layer": 0.193}, "r2SCAN": {"vacuum_step_hafnia_less_silica_eV": -0.7, "slab_gap_eV": 3.542, "highest_filled_state_shares": {"Si": 0.0, "O": 0.96, "Hf": 0.04, "Ta": 0.0, "Sc": 0.0}, "lowest_empty_state_shares": {"Si": 0.0, "O": 0.33, "Hf": 0.04, "Ta": 0.51, "Sc": 0.11}, "threshold_shift_V": -1.275, "largest_force_left_eV_per_angstrom": 0.099, "dopants": {"Sc": {"effective_coordination_number": 4.27, "oxygen_bond_angstrom": 2.033, "share_of_its_oxygens_on_Si": 0.33, "share_of_its_oxygens_on_Hf": 0.11}, "Ta": {"effective_coordination_number": 4.7, "oxygen_bond_angstrom": 1.926, "share_of_its_oxygens_on_Si": 0.28, "share_of_its_oxygens_on_Hf": 0.4}}, "Si_O_Si_bridges": 44, "oxygens_on_one_Si": 8, "O_O_bonds": 0}, "structure_from_the_learned_potentials": {"cell_angstrom": [10.5, 10.5, 30.0], "elements": "Si Si O O O Si O Si Si O O Si O O Si O O O O O O Si O O Si Si Si Si O O O Si O O O O Si O Si O O O O O Si O O O Si O O Si O Si O O Si O O O Si O Si O O O O O Si O Si O O O O Hf O Hf O Hf O O Hf O Hf Hf O O Hf O O O Hf O Hf O Hf O O O Hf O Hf O Hf Hf O Hf O O O O O O O O O O O O Hf O O O O Hf Hf O O Hf O O O Hf Hf Hf O Hf O O Hf O O O O O Ta Ta Sc O O O O O O O Sc Ta O Ta O O O O O O O O Ta Ta", "tags": "01101100010001111011011010111101100111011111110010010011101000001100010021211111222212222112121221111122111221211121212122121212122221222111221111111111111111111111111111", "positions_angstrom": [[5.265, 9.789, 6.493], [7.575, 5.758, 9.544], [7.864, 9.168, 14.589], [4.364, 3.748, 6.898], [8.621, 5.128, 10.635], [1.3, 4.863, 13.134], [2.082, 4.79, 7.548], [4.171, 7.804, 8.506], [0.012, 1.104, 7.22], [3.129, 9.792, 12.241], [4.382, 6.175, 8.226], [0.307, 8.926, 6.228], [2.952, 1.602, 7.703], [9.885, 2.725, 11.08], [10.209, 9.04, 11.08], [5.24, 3.315, 13.326], [6.705, 5.287, 12.562], [5.263, 8.869, 7.87], [7.805, 3.307, 13.776], [9.86, 0.097, 10.833], [6.665, 4.502, 9.019], [2.764, 9.357, 10.714], [1.802, 2.922, 9.467], [0.81, 10.486, 6.332], [10.1, 1.311, 11.854], [8.231, 9.89, 6.465], [8.616, 8.155, 13.589], [6.306, 6.751, 11.983], [2.856, 0.761, 14.53], [1.062, 1.102, 12.551], [0.596, 0.721, 8.718], [6.724, 3.72, 12.648], [0.488, 4.945, 11.734], [3.448, 6.298, 5.857], [4.139, 8.991, 5.567], [9.826, 8.741, 12.627], [2.609, 0.691, 12.949], [6.802, 2.956, 11.201], [2.056, 1.378, 9.036], [1.27, 8.731, 10.765], [9.325, 8.16, 10.059], [8.929, 1.125, 12.951], [6.545, 6.725, 10.359], [0.298, 2.198, 18.894], [10.0, 4.287, 10.624], [3.512, 1.812, 12.174], [1.498, 8.148, 5.437], [10.365, 4.466, 9.025], [8.288, 1.807, 14.241], [6.758, 9.815, 5.807], [2.825, 8.132, 7.648], [5.833, 3.437, 9.942], [8.307, 6.558, 8.318], [2.994, 7.885, 6.04], [3.796, 8.299, 10.02], [2.803, 0.297, 9.946], [3.938, 3.343, 12.244], [8.932, 0.849, 6.857], [1.573, 6.291, 13.793], [9.318, 9.075, 5.539], [3.603, 5.219, 7.118], [0.397, 2.699, 7.109], [4.455, 2.186, 7.504], [5.073, 0.924, 6.667], [4.522, 3.922, 10.832], [2.761, 4.24, 12.822], [5.297, 2.321, 8.903], [10.45, 8.149, 7.647], [1.056, 3.74, 8.218], [4.82, 7.075, 12.434], [9.045, 8.014, 8.476], [8.076, 9.159, 7.898], [2.11, 5.72, 24.503], [9.519, 3.838, 17.09], [9.105, 5.72, 24.5], [9.114, 8.604, 19.385], [9.187, 7.13, 20.802], [3.903, 5.8, 20.339], [2.208, 4.613, 20.915], [7.246, 0.904, 20.451], [9.098, 2.91, 24.559], [2.104, 0.469, 24.509], [0.356, 1.761, 24.137], [0.36, 0.507, 22.554], [9.147, 3.44, 19.261], [9.112, 9.598, 23.04], [9.11, 0.471, 24.511], [0.355, 3.234, 22.751], [3.857, 7.009, 24.135], [2.357, 7.1, 20.284], [5.674, 4.552, 20.813], [5.607, 8.159, 24.562], [7.424, 6.023, 20.453], [5.603, 0.469, 24.496], [2.324, 8.004, 18.325], [7.365, 0.502, 22.553], [2.108, 4.347, 23.032], [9.005, 4.602, 20.943], [0.388, 4.699, 19.217], [3.108, 1.528, 18.364], [5.89, 3.453, 19.027], [5.569, 9.907, 20.894], [9.102, 4.345, 23.034], [7.343, 5.756, 22.553], [0.5, 6.182, 20.489], [3.677, 0.441, 20.328], [2.123, 1.897, 20.719], [5.6, 4.349, 23.036], [2.11, 2.911, 24.56], [7.464, 4.728, 18.929], [2.107, 8.162, 24.561], [9.477, 7.106, 14.487], [8.122, 0.0, 16.774], [5.372, 1.821, 20.17], [7.362, 8.48, 22.75], [7.48, 2.214, 18.805], [5.602, 5.717, 24.514], [0.376, 7.668, 18.951], [3.845, 0.5, 22.548], [4.011, 5.92, 15.407], [5.608, 9.591, 23.032], [5.6, 2.91, 24.56], [2.466, 9.678, 17.002], [3.858, 8.476, 22.742], [9.078, 1.89, 20.706], [3.852, 1.76, 24.129], [1.974, 3.284, 19.302], [3.854, 3.224, 22.735], [5.134, 9.012, 14.586], [7.356, 7.009, 24.137], [0.36, 8.48, 22.74], [0.362, 5.757, 22.548], [7.35, 3.23, 22.741], [0.332, 0.745, 20.437], [0.36, 7.013, 24.131], [2.109, 9.597, 23.034], [3.861, 5.753, 22.551], [5.843, 8.663, 19.147], [1.952, 9.906, 20.83], [3.672, 6.444, 18.131], [7.353, 1.763, 24.131], [9.112, 8.159, 24.563], [7.441, 9.924, 19.186], [3.542, 3.016, 15.839], [9.293, 9.829, 20.953], [2.191, 8.63, 14.354], [3.746, 4.82, 16.819], [0.806, 7.663, 15.02], [5.408, 2.596, 15.433], [3.87, 9.264, 19.078], [7.466, 7.686, 12.58], [10.431, 9.343, 15.722], [9.438, 1.841, 15.391], [6.875, 1.199, 14.752], [10.283, 10.219, 18.526], [5.963, 8.787, 17.131], [3.877, 7.576, 14.063], [9.9, 0.253, 16.719], [5.546, 3.972, 16.972], [0.421, 3.345, 16.093], [7.54, 7.426, 18.935], [4.987, 0.788, 16.324], [5.508, 7.057, 20.386], [3.868, 4.147, 18.926], [0.535, 3.978, 14.301], [1.479, 7.09, 16.622], [1.818, 4.224, 17.091], [1.081, 1.553, 16.459], [6.384, 9.817, 15.654], [3.026, 0.841, 16.524]]}, "structure_after_r2SCAN": {"cell_angstrom": [10.5, 10.5, 30.0], "elements": "Si Si O O O Si O Si Si O O Si O O Si O O O O O O Si O O Si Si Si Si O O O Si O O O O Si O Si O O O O O Si O O O Si O O Si O Si O O Si O O O Si O Si O O O O O Si O Si O O O O Hf O Hf O Hf O O Hf O Hf Hf O O Hf O O O Hf O Hf O Hf O O O Hf O Hf O Hf Hf O Hf O O O O O O O O O O O O Hf O O O O Hf Hf O O Hf O O O Hf Hf Hf O Hf O O Hf O O O O O Ta Ta Sc O O O O O O O Sc Ta O Ta O O O O O O O O Ta Ta", "tags": "01101100010001111011011010111101100111011111110010010011101000001100010021211111222212222112121221111122111221211121212122121212122221222111221111111111111111111111111111", "positions_angstrom": [[5.265, 9.789, 6.493], [7.552, 5.775, 9.532], [7.797, 9.269, 14.496], [4.364, 3.748, 6.898], [8.598, 5.16, 10.627], [1.313, 5.049, 13.045], [2.082, 4.79, 7.548], [4.171, 7.804, 8.506], [0.012, 1.104, 7.22], [3.21, 9.881, 12.197], [4.382, 6.175, 8.226], [0.307, 8.926, 6.228], [2.952, 1.602, 7.703], [9.905, 2.792, 11.101], [10.211, 9.092, 11.074], [5.212, 3.415, 13.266], [6.612, 5.374, 12.452], [5.263, 8.869, 7.87], [7.83, 3.469, 13.659], [9.828, 0.142, 10.823], [6.665, 4.502, 9.019], [2.787, 9.384, 10.704], [1.807, 2.922, 9.461], [0.81, 10.486, 6.332], [10.106, 1.359, 11.834], [8.231, 9.89, 6.465], [8.577, 8.227, 13.554], [6.28, 6.86, 11.905], [2.924, 0.945, 14.432], [1.077, 1.118, 12.489], [0.596, 0.721, 8.718], [6.689, 3.817, 12.576], [0.496, 5.078, 11.648], [3.448, 6.298, 5.857], [4.139, 8.991, 5.567], [9.834, 8.796, 12.627], [2.641, 0.786, 12.873], [6.775, 2.976, 11.178], [2.056, 1.378, 9.036], [1.282, 8.794, 10.797], [9.35, 8.19, 10.051], [8.958, 1.204, 12.957], [6.524, 6.795, 10.28], [0.26, 2.475, 18.691], [9.991, 4.343, 10.615], [3.471, 1.934, 12.053], [1.498, 8.148, 5.437], [10.365, 4.466, 9.025], [8.279, 1.981, 14.168], [6.758, 9.815, 5.807], [2.825, 8.132, 7.648], [5.816, 3.454, 9.924], [8.307, 6.558, 8.318], [2.994, 7.885, 6.04], [3.783, 8.301, 10.008], [2.829, 0.299, 9.91], [3.913, 3.455, 12.184], [8.932, 0.849, 6.857], [1.559, 6.502, 13.653], [9.318, 9.075, 5.539], [3.603, 5.219, 7.118], [0.397, 2.699, 7.109], [4.455, 2.186, 7.504], [5.073, 0.924, 6.667], [4.513, 4.012, 10.768], [2.763, 4.39, 12.752], [5.297, 2.321, 8.903], [10.45, 8.149, 7.647], [1.056, 3.74, 8.218], [4.816, 7.25, 12.354], [9.045, 8.014, 8.476], [8.076, 9.159, 7.898], [2.069, 6.032, 24.343], [9.466, 4.141, 16.938], [9.064, 6.032, 24.339], [9.068, 8.879, 19.234], [9.134, 7.436, 20.66], [3.851, 6.086, 20.194], [2.158, 4.909, 20.757], [7.219, 1.18, 20.288], [9.057, 3.222, 24.399], [2.063, 0.781, 24.349], [0.315, 2.073, 23.977], [0.319, 0.82, 22.393], [9.102, 3.735, 19.09], [9.071, 9.911, 22.879], [9.069, 0.783, 24.35], [0.314, 3.546, 22.59], [3.816, 7.322, 23.975], [2.31, 7.385, 20.142], [5.63, 4.843, 20.664], [5.566, 8.472, 24.402], [7.379, 6.313, 20.297], [5.562, 0.781, 24.335], [2.277, 8.274, 18.203], [7.324, 0.814, 22.392], [2.067, 4.659, 22.871], [8.987, 4.916, 20.773], [0.349, 4.977, 19.054], [3.087, 1.784, 18.252], [5.846, 3.732, 18.9], [5.535, 10.201, 20.739], [9.062, 4.657, 22.873], [7.302, 6.068, 22.393], [0.436, 6.46, 20.33], [3.642, 0.728, 20.175], [2.067, 2.194, 20.567], [5.559, 4.661, 22.875], [2.069, 3.224, 24.4], [7.418, 5.008, 18.782], [2.066, 8.474, 24.401], [9.423, 7.204, 14.484], [8.132, 0.17, 16.634], [5.335, 2.105, 20.033], [7.321, 8.792, 22.59], [7.429, 2.493, 18.645], [5.562, 6.03, 24.353], [0.322, 7.926, 18.795], [3.804, 0.812, 22.388], [3.939, 6.169, 15.271], [5.567, 9.903, 22.872], [5.559, 3.222, 24.4], [2.434, 9.927, 16.877], [3.817, 8.788, 22.582], [9.048, 2.197, 20.528], [3.811, 2.072, 23.969], [1.93, 3.569, 19.158], [3.813, 3.536, 22.574], [5.074, 9.263, 14.467], [7.316, 7.321, 23.977], [0.319, 8.792, 22.58], [0.321, 6.069, 22.388], [7.309, 3.542, 22.58], [0.291, 1.037, 20.277], [0.319, 7.325, 23.971], [2.068, 9.91, 22.873], [3.82, 6.065, 22.391], [5.797, 8.938, 19.016], [1.906, 10.2, 20.662], [3.628, 6.713, 17.993], [7.312, 2.075, 23.971], [9.071, 8.472, 24.402], [7.392, 10.204, 19.025], [3.548, 3.216, 15.756], [9.234, 10.139, 20.789], [2.118, 8.87, 14.219], [3.713, 5.078, 16.694], [0.759, 7.872, 14.898], [5.413, 2.805, 15.386], [3.831, 9.533, 18.947], [7.486, 7.732, 12.496], [10.398, 9.562, 15.568], [9.397, 2.081, 15.341], [6.858, 1.385, 14.65], [10.287, 10.472, 18.401], [5.911, 8.995, 16.999], [3.816, 7.839, 13.927], [9.906, 0.469, 16.593], [5.518, 4.258, 16.844], [0.376, 3.577, 15.992], [7.496, 7.706, 18.79], [4.99, 1.013, 16.269], [5.46, 7.339, 20.242], [3.822, 4.417, 18.781], [0.529, 4.181, 14.201], [1.45, 7.33, 16.492], [1.798, 4.464, 16.942], [1.084, 1.782, 16.295], [6.35, 10.017, 15.539], [3.016, 1.092, 16.418]]}, "run_times": ["melt and quench of 2 cells with the learned potential PET-MAD, 64 runs (170 atoms): 2,195 to 5,505 s each on 4 vCPUs (AMD EPYC, Intel Xeon).", "r²SCAN relaxation, 126 runs (170 atoms): 146 to 971 s each on 16 vCPUs (AMD EPYC, Intel Xeon).", "HSE06 single point, 4 runs (170 atoms): 446 to 531 s each on 16 vCPUs (AMD EPYC)."]}